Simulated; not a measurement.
{"formula": "LiYb2IrO6", "space_group": "P2_1/c", "property": "magnetic ground state among collinear orders", "method": {"name": "r²SCAN", "program": "dft", "known_error": "On compounds of Ce, Yb and the actinides in our tests, it told rightly whether a magnet has a net moment or is an antiferromagnet in 29 of 41, and gave moments to 30 of 43 that have no magnetic order. Its competing phases and elements may have used any of our builds. Put on one zero, their energies agreed within 0.13 meV per atom in nine of ten, but about one magnetic run in fifty ended in another state."}, "notes": ["The moments are spins alone, and a site's is that within a sphere whose radius is about 0.4 of its atom's shortest bond. That holds only a third to three quarters of a 4d or 5d ion's spin.", "A label such as O1 counts that element's sites, in the structure's order.", "The values with spin–orbit coupling rest on a further run, with no atom moved and the spins started along c. All the others leave it out.", "r²SCAN binds trivalent Yb too weakly, by about 0.6 eV for each Yb atom beyond its usual error, and divalent YbCl₂ by 0.4, in our tests against measurement. It also puts Yb's filled 4f levels too high, which narrows the gap of a compound of divalent Yb or closes it.", "Beside the open 4f shell of trivalent Ce, Eu or Yb, the gap in r²SCAN usually opens at the 4f levels, and was 4 to 8 times too narrow in our tests on five oxides.", "The magnetic orders were compared without spin–orbit coupling, which is strong on Ir, and can change which is lowest."], "caution": "Some of these results are doubtful; see the notes after them.", "values": {"magnetic_order": "antiferromagnetic", "kind_of_order_is_decided_in_this_method": false, "net_moment_μB_per_formula_unit": 0.0, "site_moments_μB": {"Yb": [0.81, -0.81], "Ir": [0.88, -0.88], "O1": [0.12, -0.12], "O2": [0.15, -0.15], "O3": [0.11, -0.11]}, "with_spin_orbit": {"sizes_of_spin_moments_μB": {"Yb": 0.75, "Ir": 0.77, "O": 0.11}}, "without_it_on_the_same_k_points": {"sizes_of_spin_moments_μB": {"Yb": 0.81, "Ir": 0.88, "O": 0.12}}, "list_of_orders": [{"order": "the ground state's order (spins opposed in none of the Ir–Ir pairs at 5.23 Å, half at 5.33 Å and half of the Yb–Yb pairs at 3.66 Å)", "energy_meV_per_magnetic_atom": -0.1}, {"order": "parallel spins", "energy_meV_per_magnetic_atom": 0}, {"order": "spins opposed in all of the Ir–Ir pairs at 5.23 Å, all at 5.33 Å and none of the Yb–Yb pairs at 3.66 Å", "energy_meV_per_magnetic_atom": 2.7}, {"order": "Ir opposed to Yb", "energy_meV_per_magnetic_atom": 36}]}, "structure": {"cell": {"a": 5.237, "b": 5.604, "c": 9.04, "beta": 123.7}, "sites": [["Li", "2a", 0, 0, 0], ["Yb", "4e", 0.2207, 0.0822, 0.7461], ["Ir", "2d", 0.5, 0, 0.5], ["O", "4e", 0.136, 0.1842, 0.4432], ["O", "4e", 0.2617, 0.7078, 0.4335], ["O", "4e", 0.3776, 0.0434, 0.2535]], "relaxed_in": "r²SCAN", "starting_structure": "a guess, made by putting other elements into another crystal's structure, and relaxing or resizing it with learned potentials"}, "ground_state": {"method": "r²SCAN", "program": "dft", "energy_above_hull_meV_per_atom": 23}, "notes_on_the_results": {"notes": ["By their coarse meshes of k-points, the list's energies can be several meV off.", "The magnetic order is undecided, since the lowest states are too close to rank with confidence. One of them has a net moment of 4.0 μB per formula unit, and the values are for another. Ir spins are parallel out to 5.24 Å, and opposed in half of the Ir–Ir pairs at 5.32 Å and in half at 5.43 Å. Yb spins are opposed in half of the Yb–Yb pairs at 3.66 Å and in none at 3.82 Å.", "This is the lowest state found from 22 collinear starts. The list's distances and energies, per Yb or Ir atom, are from rougher runs with fewer k-points, on the structure relaxed from parallel spins. With the two compared states relaxed and with the full k-points, this state lies 0.9 meV per Yb or Ir atom below parallel spins. The list leaves out further states, from +7.3 up.", "The ground state's band edges weren't searched for again with spin–orbit coupling, so its gap with that may be too wide."]}}